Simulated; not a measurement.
{"subject": "Diffusion of one W adatom on monolayer 1T-HfS₂", "series": ["Adatoms on monolayer 1T-HfS₂, in which the adatom changes", "W adatoms on free-standing monolayers, in which the monolayer changes"], "substrate": "The cell has Hf₁₆S₃₂ and one adatom, in 14.53 × 14.53 Å at 60°, and is 18.4 Å high. The sheet is free-standing, with no atom held, and its unstrained r²SCAN+rVV10 lattice constant is 3.634 Å. The clean slab was relaxed in each semilocal method, also from one random shake, which found nothing lower by over 0.02 eV.", "method": {"r²SCAN+rVV10": "Plane-wave PAW in the DFT code, with a cutoff of 450 eV (the middle of a smooth one), 2 × 2 k-points centred on Γ, Gaussian smearing of 0.01 eV extrapolated to zero, and a dipole correction. Spin is collinear, with a free moment. Each site and saddle is converged to 0.03 eV/Å on DFT's own forces, and each saddle's DFT curvature along its path is negative or nearly zero, unless a doubt says otherwise. Forces had an SCF tolerance of 1e-6 eV an atom, which is looser than the default. Each energy had the default, and the program's search for lower electronic states.", "rev-vdW-DF2": "Converged in the same way at its own lattice constant (-0.1%), with a cutoff of 420 eV. Its points began at r²SCAN+rVV10's, and it had no search of its own for other sites or paths.", "PBEsol": "Converged in the same way at its own lattice constant (-1.0%), with a cutoff of 420 eV. Its points began at r²SCAN+rVV10's, and it had no search of its own for other sites or paths.", "HSE06+D3(BJ)": "Single points on r²SCAN+rVV10's structures, at 420 eV, with the search for lower electronic states. D3 has its published weights, under which its coefficients can jump along a path, so the barriers are HSE06's without it. Only each route's highest saddle was repeated.", "search": "The learned potential PET-MAD-S v1.6.0 and then PET-OMat-S v1.0.0, corrected to this case's 19 r²SCAN+rVV10 points, proposed the structures. From 8 unlike places it found 3 sites and traced 2 paths between sites. Exchange with the surface's atoms isn't covered. Every energy here is DFT's, but which sites a saddle joins, and the stability of each point in other directions, rest on that corrected potential.", "left_out": "The energies have no zero-point or thermal part, and no spin–orbit coupling. The cell is neutral, and the surface has no defects but those named."}, "known_errors": ["Against 87 measured barriers on flat faces, mostly of metals, r²SCAN+rVV10's median error is 26% (0.08 eV), more often too high than too low, which misses our mark of 20%. Between cases that share an adatom or a substrate and differ by over 0.1 eV, it has the right order in 169 of 186 pairs, with a mean error of 47% of the mean difference. The measurements have errors too, and those of different laboratories sometimes differ severalfold. Only 9 of them aren't on metals (Ge(001), Si(001), TiO2(110), graphene), and there the median error is 31% (0.09 eV), or 26% in PBEsol.", "Against 26 measured adsorption energies of metal atoms, nearly all on metals, r²SCAN+rVV10's median error is 26% (0.53 eV; always guessing the measured median gives 15%), and it binds too strongly in 21. That misses our mark of 10%.", "A harder search from other starts, begun on another potential, was made for 10 random cases of this sort. It changed 1 of 8 barriers by over 0.03 eV (+0.03 eV), and 1 more had a value in only one of the searches. Rearranged structures are only met by chance, and it met one over 0.1 eV below the usual search's lowest in none of those cases. In one its lowest site was 0.4 eV (15%) higher.", "In 5 random cases on sheets, a wider cell changed barriers by a mean of 0.01 eV (2% of their mean size) and at most 0.02 eV, and adsorption energies by a mean of 0.03 eV (1% of their mean size) and at most 0.08 eV. In 1 case the larger cell gave no barrier."], "meanings": "An adsorption energy is from the clean slab and the free atom, and is negative where the atom binds. A barrier for hopping is the highest saddle on the lowest route that was found from the adatom's lowest site to a copy of it, less that site's energy. A structure counts as rearranged, and not as a site, if an atom of the slab has left its place, or if the adatom lies over 2 Å below where it would touch the slab from above (by covalent radii).", "energies_eV": {"barrier for hopping, in the easiest direction": {"r²SCAN+rVV10": 1.186, "rev-vdW-DF2": 0.995, "PBEsol": 1.012, "HSE06": 1.221}, "adsorption energy": {"r²SCAN+rVV10": -4.336, "rev-vdW-DF2": -5.107, "PBEsol": -5.68, "HSE06+D3(BJ)": -4.482}}, "agreement_between_methods": ["The barrier for hopping spans 0.226 eV among these 4 methods, or 20% of their mean size.", "The adsorption energy spans 1.344 eV among these 4 methods, or 27% of their mean size.", "They agree on the sign of each energy that more than one of them gives."], "rates_per_second": {"about": "At 25, 100, 250 and 400 °C, for crossing one copy of that saddle from the site that its barrier counts from, by transition-state theory with no tunnelling or recrossing. Every method takes r²SCAN+rVV10's prefactors, which treat the adatom alone, on a held slab, as a quantum harmonic oscillator. The prefactors haven't been checked against measurements, and an error of 0.1 eV in a barrier changes a rate 49-fold at 25 °C and 5.6-fold at 400 °C.", "hopping, in the easiest direction": {"prefactor": "4.0e12, 4.0e12, 4.0e12, 4.0e12 (from vibrations of 4.4, 4.9 and 4.9 THz at the site, and 4.9 and 5.5 THz across the saddle)", "r²SCAN+rVV10": "3.6e-8, 3.8e-4, 1.5e1, 5.2e3", "rev-vdW-DF2": "6.1e-5, 1.5e-1, 1.0e3, 1.4e5", "PBEsol": "3.1e-5, 8.6e-2, 7.1e2, 1.1e5", "HSE06": "9.2e-9, 1.3e-4, 6.9e0, 2.9e3", "fastest_over_slowest": "6.6e3, 1.1e3, 1.5e2, 49"}}, "routes_in_r²SCAN+rVV10": {"barrier for hopping, in the easiest direction": "Routes of this height span the whole plane. On the corrected potential one of them has 2 moves, of 1.9 and 1.9 Å, and advances by (1.8, -3.2) Å."}, "sites_and_saddles_in_r²SCAN+rVV10": {"lowest site": {"place": "the site above a chalcogen of the lower plane", "nearest_neighbours_A": "3 S at 2.31, 3 Hf at 2.89", "height_over_the_clean_slab's_outermost_atom_A": 0.68, "most_displaced_atom_of_the_slab": "S, by 0.19 Å", "adatom's_Bader_charge_e": 0.7, "adatom's_Hirshfeld_moment_muB": 0.0, "highest_filled_and_lowest_empty_level_at_the_sampled_k_points_from_the_vacuum_eV": {"r²SCAN+rVV10": [-5.71, -4.64], "HSE06+D3(BJ)": [-5.93, -4.35]}, "atoms_around_the_adatom_A": "W 0.00 0.00 0.00; S 1.94 -1.12 -0.55; S 0.00 2.24 -0.55; S -1.94 -1.12 -0.55; Hf 1.74 1.00 -2.07; Hf 0.00 -2.01 -2.07; Hf -1.74 1.01 -2.07; S 0.00 0.00 -3.65"}, "saddle of the hop": {"energy_over_the_lowest_site_eV": 1.186, "nearest_neighbours_A": "2 S at 2.31, 1 S at 2.56, 1 Hf at 2.67, 1 S at 2.74, 2 Hf at 2.92", "height_over_the_clean_slab's_outermost_atom_A": -0.01, "most_displaced_atom_of_the_slab": "Hf, by 1.00 Å, with its neighbours 2 S at 2.46, 1 S at 2.47, 1 W at 2.67 Å", "adatom's_Bader_charge_e": 0.62, "adatom's_Hirshfeld_moment_muB": 0.0, "highest_filled_and_lowest_empty_level_at_the_sampled_k_points_from_the_vacuum_eV": {"r²SCAN+rVV10": [-5.69, -5.11], "HSE06+D3(BJ)": [-5.91, -4.88]}, "adatom's_rough_share_of_the_motion_along_the_path": 0.52, "atoms_around_the_adatom_A": "W 0.00 0.00 0.00; S 2.29 -0.08 0.29; S -2.29 -0.08 0.30; S 0.00 2.56 0.08; Hf 0.00 -1.12 -2.42; S 0.00 -2.72 -0.27; Hf -1.78 1.69 -1.58; Hf 1.78 1.69 -1.58; S 0.00 1.13 -3.44; Hf -3.75 -1.23 -1.44"}, "other site 1": {"energy_over_the_lowest_site_eV": 0.833, "nearest_neighbours_A": "1 S at 2.25, 2 S at 2.37, 1 Hf at 2.52", "height_over_the_clean_slab's_outermost_atom_A": 0.3, "most_displaced_atom_of_the_slab": "S, by 1.01 Å, with its neighbours 1 W at 2.25, 2 Hf at 2.60 Å", "adatom's_Bader_charge_e": 0.61, "adatom's_Hirshfeld_moment_muB": 0.0, "highest_filled_and_lowest_empty_level_at_the_sampled_k_points_from_the_vacuum_eV": {"r²SCAN+rVV10": [-5.58, -4.93]}, "atoms_around_the_adatom_A": "W 0.00 0.00 0.00; S 1.91 1.11 0.44; S -2.21 0.73 -0.48; S -0.47 -2.27 -0.48; Hf -0.46 -0.27 -2.46; Hf 1.24 2.71 -1.49; Hf 2.97 -0.29 -1.49; S -0.62 3.87 -0.22; S 3.04 -2.47 -0.22; S -0.44 2.04 -3.37; S 1.54 -1.40 -3.37; Hf -2.31 2.91 -1.87; Hf 1.36 -3.46 -1.87"}}, "clean_surface": {"band_edges_on_a_Γ_centred_3x3_mesh_from_the_vacuum_eV": {"r²SCAN+rVV10": [-6.71, -5.08], "HSE06+D3(BJ)": [-7.02, -4.89]}, "the_same_at_the_k_points_of_the_adatom's_runs,_which_can_miss_the_edges": {"r²SCAN+rVV10": [-6.71, -5.08], "HSE06+D3(BJ)": [-7.02, -4.89]}}, "free_atom": {"moment_muB": {"r²SCAN+rVV10": 6.0, "rev-vdW-DF2": 6.0, "PBEsol": 6.0, "HSE06+D3(BJ)": 6.0}, "note": "Each is that method's lowest state, while the real atom has 4 unpaired electrons (by ASE's table)."}, "run_times": ["r²SCAN+rVV10 scan of a sheet's lattice constant in the DFT code (3 atoms): 15 s on 8 vCPUs (AMD EPYC).", "r²SCAN+rVV10 relaxation of a clean slab (48 atoms): 100 s on 16 vCPUs (AMD EPYC).", "search for sites and paths on the learned potential PET-MAD-S v1.6.0 (49 atoms): 82 s on 8 vCPUs (Intel Xeon).", "r²SCAN+rVV10 single points that steer the search in the DFT code, 4 runs (49 atoms): 159 to 930 s each on 16 vCPUs (Intel Xeon, Intel Xeon Platinum 8488C).", "search for sites and paths on the learned potential PET-OMat-S v1.0.0, corrected to the DFT points so far, 3 runs (49 atoms): 109 to 150 s each on 8 vCPUs (AMD EPYC, Intel Xeon).", "r²SCAN+rVV10 points that settle a minimum, and its search for lower states, in the DFT code, 2 runs (49 atoms): 334 to 677 s each on 16 vCPUs (AMD EPYC, Intel Xeon).", "r²SCAN+rVV10 points that settle a saddle, and its search for lower states, in the DFT code (49 atoms): 1,227 s on 16 vCPUs (Intel Xeon).", "r²SCAN+rVV10 single point of a clean slab, with the search for lower states, in the DFT code (48 atoms): 96 s on 16 vCPUs (AMD EPYC).", "r²SCAN+rVV10 states of a free atom in the DFT code (1 atoms): 31 s on 8 vCPUs (AMD EPYC).", "r²SCAN+rVV10 single point of a clean slab, for its band edges, in the DFT code (48 atoms): 9 s on one H200.", "r²SCAN+rVV10 single points for the adatom's vibrations in the DFT code, 2 runs (49 atoms): 131 to 241 s each on 16 vCPUs (Intel Xeon).", "rev-vdW-DF2 scan of a sheet's lattice constant in the DFT code (3 atoms): 22 s on 8 vCPUs (AMD EPYC).", "rev-vdW-DF2 relaxation of a clean slab, 2 runs (48 atoms): 21 to 74 s each on 16 vCPUs (AMD EPYC).", "rev-vdW-DF2 single point of a clean slab, with the search for lower states, in the DFT code (48 atoms): 48 s on 16 vCPUs (AMD EPYC).", "rev-vdW-DF2 states of a free atom in the DFT code (1 atoms): 30 s on 8 vCPUs (AMD EPYC).", "rev-vdW-DF2 points that settle a minimum, and its search for lower states, in the DFT code (49 atoms): 348 s on 16 vCPUs (Intel Xeon).", "rev-vdW-DF2 points that settle a saddle, and its search for lower states, in the DFT code (49 atoms): 361 s on 16 vCPUs (Intel Xeon).", "PBEsol scan of a sheet's lattice constant in the DFT code (3 atoms): 12 s on 8 vCPUs (AMD EPYC).", "PBEsol relaxation of a clean slab, 2 runs (48 atoms): 11 to 49 s each on 16 vCPUs (AMD EPYC).", "PBEsol single point of a clean slab, with the search for lower states, in the DFT code (48 atoms): 43 s on 16 vCPUs (AMD EPYC).", "PBEsol states of a free atom in the DFT code (1 atoms): 13 s on 8 vCPUs (AMD EPYC).", "PBEsol points that settle a minimum, and its search for lower states, in the DFT code (49 atoms): 253 s on 16 vCPUs (Intel Xeon 6975P-C).", "PBEsol points that settle a saddle, and its search for lower states, in the DFT code (49 atoms): 443 s on 16 vCPUs (Intel Xeon).", "HSE06+D3(BJ) single point of a clean slab, with the search for lower states, in the DFT code (48 atoms): 32 s on one H200.", "HSE06+D3(BJ) states of a free atom in the DFT code (1 atoms): 27 s on 8 vCPUs (AMD EPYC).", "HSE06+D3(BJ) single point of a clean slab, for its band edges, in the DFT code (48 atoms): 13 s on one H200.", "HSE06+D3(BJ) single points, with the search for lower states, in the DFT code (49 atoms): 58 s on one H100."]}